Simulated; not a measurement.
{"formula": "CaRhSi2", "space_group": "Pnma", "property": "plasma frequency and Fermi velocity", "method": {"name": "r²SCAN", "program": "The DFT code and BoltzTraP2 26.3.1", "known_error": "In our tests on 28 metals, its plasma frequencies missed the measured ones by 13% in the median and were mostly too high, most of all in the magnets Fe and FeSn, at 1.7 and 2.6 times the measured."}, "notes": ["BoltzTraP2 interpolated the bands from 875 irreducible k-points. The sums over the Fermi surface are at 300 K, without spin–orbit coupling. The plasma frequency is Drude's, unscreened. All electrons are taken to have one mean free path λ, which isn't calculated. Correlations that make electrons heavier are left out."], "caution": "The crystal's structure or ground state is in some doubt; see the notes after the results.", "values": {"plasma_frequency_eV": 3.3, "rms_fermi_velocity_1e5_m_per_s": 4.01, "resistivity_times_mean_free_path_1e-16_ohm_m2": 19.6, "lowest_plasma_frequency_eV": 2.25, "highest_plasma_frequency_eV": 4.45, "resistivity_times_mean_free_path_along_best_axis_1e-16_ohm_m2": 11.9, "resistivity_times_mean_free_path_along_worst_axis_1e-16_ohm_m2": 34.4}, "structure": {"cell": {"a": 7.29, "b": 3.864, "c": 10.187}, "sites": [["Ca", "4c", 0.1364, 0.25, 0.1264], ["Rh", "4c", 0.0096, 0.25, 0.6177], ["Si", "4c", 0.1734, 0.25, 0.8205], ["Si", "4c", 0.1843, 0.25, 0.4247]], "relaxed_in": "r²SCAN", "starting_structure": "a calculated one from the Alexandria database"}, "ground_state": {"method": "r²SCAN", "program": "dft", "energy_above_hull_meV_per_atom": 51, "magnetic_order": "none"}, "notes_on_the_results": {"notes": ["The plasma frequency is 4.45 eV along b, 2.80 along c and 2.25 along a, with a root mean square of 3.30. On their own k-mesh, these sums have 0.47 states per eV and atom at the Fermi level.", "The resistivity times λ is 11.9 × 10⁻¹⁶ Ω m² along b, 25.0 along c and 34.4 along a, with a harmonic mean of 19.6.", "The remaining notes are on the crystal's structure and ground state.", "The crystal lies 51 meV per atom above another structure of this formula, one from Alexandria in space group P2_1/m."]}, "run_times": {"this_property": ["r²SCAN single point with band energies, 7 runs (16 atoms, 168 k-points): from 19 s (bands at 140 k-points) to 73 s (bands at 875 k-points) on 16 vCPUs (Intel Xeon), summing to 4.3 min.", "BoltzTraP2, band interpolation and Boltzmann transport, 4 runs (16 atoms, 7 bands): from 3 s (60 irreducible k-points) to 5 s (875 irreducible k-points) on 4 vCPUs (AMD EPYC), summing to 15 s.", "Together these used 70 vCPU-minutes."]}}